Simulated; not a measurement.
{"formula": "Fr6I2Br3", "space_group": "C2/m", "property": "band gap", "method": {"name": "HSE06, without phonons or spin–orbit coupling", "program": "dft", "known_error": "In our tests HSE06 left no gap in two magnets that are measured to have one of about 1 eV or more."}, "notes": ["The calculation keeps the crystal's symmetry, so it could miss a gap that needs orbitals or charges to order, or atoms to pair.", "The remaining notes are on the crystal's structure and ground state.", "Nearly all the compounds of Fr from which the hull is built are copies of like elements' compounds, so a missing competing phase is likelier than usual.", "Without a U, r²SCAN+rVV10 can turn an insulating oxide or halide with moments into a metal.", "r²SCAN+rVV10 can give a metal moments that are too large, or that the real one lacks, and can choose the wrong order."], "values": {"band_gap_eV": 0.0}, "structure": {"cell": {"a": 9.275, "b": 16.046, "c": 9.25, "beta": 109.64}, "sites": [["Fr", "4i", 0.2629, 0, 0.2676], ["Fr", "8j", 0.2499, 0.1629, 0.7367], ["I", "4g", 0, 0.1654, 0], ["Br", "2c", 0, 0, 0.5], ["Br", "4h", 0, 0.329, 0.5]], "relaxed_in": "r²SCAN+rVV10", "starting_structure": "a guess, made by putting other elements into another crystal's structure, with its cell estimated from like compounds, by learned potentials and a fit to DFT's volumes"}, "ground_state": {"method": "r²SCAN+rVV10", "program": "dft", "energy_above_hull_meV_per_atom": 74, "band_gap_eV": 0.0, "band_gap_with_spin_orbit_eV": 0.0, "magnetic_order": "ferromagnetic"}, "notes_on_the_results": {"notes": ["The valence and conduction bands overlap, by at least 0.25 eV.", "It isn't counted as a half-metal in HSE06: the majority spin has a gap of 0.87 eV, but the Fermi level lies at or beyond its lower edge."]}, "run_times": {"this_property": ["HSE06 single point with band energies (11 atoms, 8 k-points, bands at 4 k-points, spin-polarised): 26 s on 32 vCPUs (Intel Xeon)."]}}